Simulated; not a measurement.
{"formula": "C10H12Br4O", "space_group": "P2_1", "property": "orbital make-up of the electronic states", "method": {"name": "r²SCAN+rVV10, with Löwdin's projections of the states", "program": "our DFT code", "known_error": "In our tests on 61 crystals, our DFT code and VASP agreed within 0.05 eV on a centre and 1 point on a share nine times in ten, but another choice of orbitals often changes a share by 10 to 60% of itself, and typically moves a centre by 0.1 eV, or by 0.3 for an early metal's d and 0.7 for a metal's p."}, "notes": ["Our DFT code projects the states on free atoms' orbitals, made orthogonal by Löwdin's method, and our own script averages over energy, so counts and shares are approximate.", "A shell's centre is the mean energy of the middle 80% of its filled states, over all its element's atoms, and its marks are the means around their 10% and 90% points. Its count includes its share of the bonds, so a formally empty shell has one too.", "Energies are from the valence-band top, and states are counted down to −12 eV. A shell may have gaps between its marks, so its centre is a mean and needn't be a level. Weight in a distant band can pull a mark far out, and the centre too.", "The shares of the highest filled and the lowest empty state are means over any states that are degenerate with them. Those within 0.3 eV can differ, since a flatter band nearby can outweigh that state.", "The rest of the states lies in shells that aren't named, such as most elements' outer s, or in no orbital, as between the atoms.", "These states are calculated without spin–orbit coupling, which would split Br 4p.", "The remaining notes are on the crystal's structure and ground state.", "In a crystal of molecules, the gap in r²SCAN+rVV10 was typically 35 to 45% narrower than by G₀W₀ in our tests."], "caution": "Some of these results are doubtful; see the notes after them.", "values": {"filled_shells": {"C 2p": {"electrons_per_atom": 2.7, "centre_eV": -4.64, "lower_mark_eV": -8.4, "upper_mark_eV": -1.8}, "H 1s": {"electrons_per_atom": 0.7, "centre_eV": -5.08, "lower_mark_eV": -10.1, "upper_mark_eV": -2.6}, "O 2p": {"electrons_per_atom": 4.7, "centre_eV": -4.41, "lower_mark_eV": -9.3, "upper_mark_eV": -1.3}, "Br 4p": {"electrons_per_atom": 5.0, "centre_eV": -2.42, "lower_mark_eV": -5.8, "upper_mark_eV": -1.0}}, "shares_within_0.3_eV_of_the_valence_band_top_percent": {"C 2p": 55, "Br 4p": 41, "H 1s": 1, "O 2p": 1, "the rest": 2}, "shares_within_0.3_eV_of_the_conduction_band_bottom_percent": {"Br 4p": 38, "C 2p": 29, "H 1s": 3, "the rest": 30}, "shares_of_the_highest_filled_state_percent": {"C 2p": 60, "Br 4p": 35, "O 2p": 2, "H 1s": 1, "the rest": 2}, "shares_of_the_lowest_empty_state_percent": {"Br 4p": 39, "C 2p": 25, "H 1s": 4, "the rest": 32}}, "structure": {"cell": {"a": 8.777, "b": 7.578, "c": 9.447, "beta": 91.77}, "sites": [["C", "2a", 0.0099, 0, 0.1272], ["C", "2a", 0.1109, 0.0338, 0.3762], ["C", "2a", 0.1283, 0.0116, 0.2181], ["C", "2a", 0.1566, 0.2269, 0.4121], ["C", "2a", 0.2502, 0.9339, 0.4331], ["C", "2a", 0.299, 0.0228, 0.188], ["C", "2a", 0.3322, 0.2267, 0.3989], ["C", "2a", 0.3397, 0.186, 0.1001], ["C", "2a", 0.3667, 0.0401, 0.3441], ["C", "2a", 0.3664, 0.8646, 0.1099], ["H", "2a", 0.0018, 0.9934, 0.4162], ["H", "2a", 0.0978, 0.3173, 0.339], ["H", "2a", 0.1244, 0.2586, 0.5198], ["H", "2a", 0.3205, 0.1586, -0.0122], ["H", "2a", 0.2731, 0.3026, 0.1251], ["H", "2a", 0.3063, 0.8469, 0.0081], ["H", "2a", 0.3621, 0.7409, 0.1675], ["H", "2a", 0.3743, 0.3265, 0.3273], ["H", "2a", 0.3896, 0.2468, 0.5016], ["H", "2a", 0.4295, 0.5557, 0.5726], ["H", "2a", 0.4609, 0.215, 0.1174], ["H", "2a", 0.4854, 0.894, 0.0898], ["O", "2a", 0.4814, 0.4899, 0.6478], ["Br", "2a", 0.0269, 0.9985, 0.9283], ["Br", "2a", 0.1939, 0.4931, 0.813], ["Br", "2a", 0.2323, 0.6787, 0.3998], ["Br", "2a", 0.2845, 0.9583, 0.639]], "relaxed_in": "r²SCAN+rVV10", "starting_structure": "a measured one from the Crystallography Open Database"}, "ground_state": {"method": "r²SCAN+rVV10", "program": "our DFT code", "energy_above_hull_meV_per_atom": 188, "magnetic_order": "none"}, "notes_on_the_results": {"notes": ["What a shell has below the lowest energy that is counted, as in the 2s bands of N, O and F, is left out, so its count can be short. That limit may run through a band here, so the marks and centres of H 1s may depend on it."]}, "run_times": {"this_property": ["Our DFT code, r²SCAN+rVV10 single point with density of states (54 atoms, 36 k-points, 336-point k-mesh for the density of states): 2.3 min on 16 vCPUs (AMD EPYC)."]}}